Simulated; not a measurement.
{"formula": "Sc2Al3Si2", "space_group": "C2/m", "property": "electric field gradients and quadrupole couplings", "method": {"name": "r²SCAN", "program": "dft", "known_error": "In our tests on 74 crystals, 83 quadrupole couplings of various elements lay typically 10% from the measured ones, and within 25% four times in five, though small ones can be far off."}, "notes": ["The gradients are for atoms at rest. Vzz is the tensor's principal value of largest size. A coupling is the size of eQVzz/h, for the isotope's tabulated quadrupole moment Q (Stone, IAEA, INDC(NDS)-0833, 2021). A site's number counts its element's sites in the structure's order."], "caution": "Some of these results are doubtful; see the notes after them.", "values": {"sites": {"Sc": {"Vzz_1e21_V_per_m2": -1.6, "asymmetry": 0.28, "isotope": "45Sc", "quadrupole_coupling_size_MHz": 8.53, "highest_NQR_line_MHz": 1.81}, "Al1": {"Vzz_1e21_V_per_m2": 1.71, "asymmetry": 0.97, "isotope": "27Al", "quadrupole_coupling_size_MHz": 6.07, "highest_NQR_line_MHz": 1.61}, "Al2": {"Vzz_1e21_V_per_m2": -0.67, "asymmetry": 0.94, "Vzz_axis": "at 82° to its shortest bond (to Si)", "isotope": "27Al", "quadrupole_coupling_size_MHz": 2.36, "highest_NQR_line_MHz": 0.63}, "Si": {"Vzz_1e21_V_per_m2": 1.45, "asymmetry": 0.46}}}, "structure": {"cell": {"a": 9.634, "b": 3.908, "c": 6.367, "beta": 99.04}, "sites": [["Sc", "4i", 0.3838, 0, 0.6795], ["Al", "2a", 0, 0, 0], ["Al", "4i", 0.3046, 0, 0.1353], ["Si", "4i", 0.097, 0, 0.6348]], "relaxed_in": "r²SCAN", "starting_structure": "a calculated one from the Alexandria database"}, "ground_state": {"method": "r²SCAN", "program": "dft", "energy_above_hull_meV_per_atom": 0, "magnetic_order": "none"}, "notes_on_the_results": {"notes": ["By Löwdin's projections, Al1's p orbital along the axis of Vzz holds 0.61 electrons, and the two across it 0.76 each on average; Al2's p orbital along the axis of Vzz holds 0.85 electrons, and the two across it 0.71 each on average. These counts move charge from anions to cations, so they compare only between sites with like neighbours, and to about 0.03 electron. In our tests an imbalance of under 0.2 electron followed the gradient poorly.", "At Sc and Si, a coarser mesh of k-points may change the gradient by up to a quarter, or by 0.04 × 10²¹ V/m² where it is small.", "Where the asymmetry is near 1, Vzz's sign and axis say little."]}, "run_times": {"this_property": ["r²SCAN single point with electric field gradients, 2 runs (7 atoms): 11 s (1,600 k-points) and 15 s (3,750 k-points) on 16 vCPUs (AMD EPYC).", "r²SCAN single point (7 atoms, 784 k-points): 10 s on 16 vCPUs (AMD EPYC).", "Together these used 9.6 vCPU-minutes."]}}